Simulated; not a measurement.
{"material": "LiHg3", "space_group": "P6_3/mmc (194)", "method": "Plane-wave PAW DFT in our DFT code, on a perfect, fully ordered crystal, which may really be disordered, or stable only at another pressure or temperature. The main method, r²SCAN, relaxed it at 0 K within its space group, and searched its primitive cell for a lower electronic or magnetic state. Its Fermi surface is in r²SCAN, PBEsol, LAK (the meta-GGA of Lebeda, Aschebrock and Kümmel), HSE06 and r²SCAN with spin–orbit coupling, all from that structure and any moments, with no further search. Spin–orbit coupling is left out unless it's named. The interpolated bands were cut into sheets at a row of energies, for a thermal mean at 295 K, and Chambers's formula was summed over the electrons' semiclassical orbits on them, without magnetic breakdown. Except in any section on phonons, the scattering isn't calculated. Every state is assumed to have either the same mean free path λ or the same relaxation time, whose size then cancels from the weak-field Hall coefficient. In PBEsol, LAK, HSE06 and r²SCAN with spin–orbit coupling the sheets are the program's coarser ones, since the run with the usual ones failed. The Hall tensors for assumed scattering in PBEsol, LAK, HSE06 and r²SCAN with spin–orbit coupling, at 295 K, and any bands' parts of them, come instead from further runs, in which our own code summed the weak-field limit of Chambers's formula over the sheets' triangles, with no orbits. Those sheets were cut at the usual accuracy, though in PBEsol, LAK, HSE06 and r²SCAN with spin–orbit coupling without the program's optional refinement.", "definitions": "The Hall tensor R is that of E = (R B) × J, and is negative for electrons. Its mean is a third of its trace. The Hall density is 1/|eR|, from that mean, and counts the carriers only for a single round pocket. ρλ is the resistivity times an equal path, and its mean is that of the mean conductivity. The Hall mobility is the size of the mean R over the mean resistivity, so in an anisotropic metal it mixes directions. It's left out where the anisotropy is extreme, or puts it above the mobility for every choice of axes. The ballistic conductance is per area of the named plane. x lies along a, y in the plane of a and b, and z at right angles to both.", "tests": "Our tests, as shares of a Hall tensor's largest component (or of 0.5e-10 m³/C, if that is more), for assumed scattering: in the main method, finer meshes and sheets moved about 4,000 metals' tensors at 0 K by a median 0.3%, about one in 100 by over 10%, and the worst by 56%. Our own sum over the triangles stands in for the orbits where the usual sheets failed, where ρλ differs over tenfold between directions, or where the tensors at 0 and 295 K lie very far apart. In PBEsol, VASP with BoltzTraP2 repeated 131 cells of up to 8 atoms within a median 2.5% for equal paths and 5% for equal times, though a tenth were over about 20% off, and the worst 73%. The finer settings moved the mean transverse magnetoresistance at 100 T nm by a median 0.3% of itself and up to 20%, where it's over 0.001%. HSE06's k-mesh is twice as coarse as the others', and neither it nor the phonons' meshes were tested.", "lab_check": "Our Hall coefficients missed their lab check, which was fixed beforehand for equal paths. In 15 nonmagnetic compounds at room temperature, two of them silicides and none an aluminide, the main method's differed from the measured ones by a median 59%, with one sign wrong, and 5 of 14 elements' signs were wrong too. For equal times the compounds' differed by 57%, with no sign wrong. With the phonons' own scattering they differed by 39%, with no sign wrong, in the 14 that gave a value. Most of the measurements are of films or were read off figures, and three doubtful ones were left out. Other studies of three of our worst misses, which we looked for only afterwards, differ from those used by up to tenfold and lie nearer to ours, so these figures may overstate our errors up to twofold.", "series": ["The Hg–Li system: Hall coefficients", "Crystals in P6_3/mmc with 6 Hg and 2 X in the primitive cell: Hall coefficients"], "doubts": ["Some of these results are doubtful; see the notes after them."], "with_the_phonons'_scattering": "Its phonons weren't calculated, so its stability is unchecked too.", "Hall_coefficient_at_295_K_for_assumed_scattering_1e-10_m3_C": {"r²SCAN": {"equal_mean_free_paths": {"field along a": -1.27, "field along c": -1.4, "mean": -1.31}, "equal_relaxation_times": {"field along a": -1.37, "field along c": -2.05, "mean": -1.6}}, "PBEsol": {"equal_mean_free_paths": {"field along a": -1.26, "field along c": -0.421, "mean": -0.981}, "equal_relaxation_times": {"field along a": -1.33, "field along c": -1.75, "mean": -1.47}}, "LAK": {"equal_mean_free_paths": {"field along a": -1.61, "field along c": -2.07, "mean": -1.77}, "equal_relaxation_times": {"field along a": -2.04, "field along c": -2.39, "mean": -2.15}}, "HSE06": {"equal_mean_free_paths": {"field along a": -1.07, "field along c": 0.329, "mean": -0.606}, "equal_relaxation_times": {"field along a": -1.18, "field along c": -1.04, "mean": -1.13}}, "r²SCAN with spin–orbit coupling": {"equal_mean_free_paths": {"field along a": -1.14, "field along c": -0.434, "mean": -0.905}, "equal_relaxation_times": {"field along a": -1.2, "field along c": -1.79, "mean": -1.4}}}, "its_mean_for_equal_paths": {"sign": "All 5 methods with a value have it negative, though they share that assumption.", "range_across_methods_1e-10_m3_C": 1.16, "as_percent_of_their_mean_size": 100.0}, "from_that_mean": {"r²SCAN": {"sign": "as of electrons", "Hall_density_1e22_per_cm3": 4.75, "Hall_density_per_atom": 1.02, "Hall_mobility_for_each_nm_of_path_cm2_V_s": 0.991}, "PBEsol": {"sign": "as of electrons", "Hall_density_1e22_per_cm3": 6.36, "Hall_density_per_atom": 1.37, "Hall_mobility_for_each_nm_of_path_cm2_V_s": 0.759}, "LAK": {"sign": "as of electrons", "Hall_density_1e22_per_cm3": 3.53, "Hall_density_per_atom": 0.76, "Hall_mobility_for_each_nm_of_path_cm2_V_s": 1.27}, "HSE06": {"sign": "as of electrons", "Hall_density_1e22_per_cm3": 10.3, "Hall_density_per_atom": 2.22, "Hall_mobility_for_each_nm_of_path_cm2_V_s": 0.485}, "r²SCAN with spin–orbit coupling": {"sign": "as of electrons", "Hall_density_1e22_per_cm3": 6.9, "Hall_density_per_atom": 1.48, "Hall_mobility_for_each_nm_of_path_cm2_V_s": 0.665}}, "by_band_in_r²SCAN_for_equal_paths": {"about": "The bands near the Fermi level, upwards in energy, but for those with next to no part. Two that a screw axis sticks together on a face of the zone count as one.", "bands": [{"percent_of_the_conductivity": 10.2, "part_of_the_mean_Hall_coefficient_1e-10_m3_C": 1.01}, {"percent_of_the_conductivity": 73.8, "part_of_the_mean_Hall_coefficient_1e-10_m3_C": -0.587}, {"percent_of_the_conductivity": 14.5, "part_of_the_mean_Hall_coefficient_1e-10_m3_C": -1.37}, {"percent_of_the_conductivity": 1.4, "part_of_the_mean_Hall_coefficient_1e-10_m3_C": -0.366}]}, "magnetoresistance": {"about": "The rise of the resistivity in a field, in % and to no finer than 0.001, for equal paths. It depends only on the field times the path. A mean is over fields and currents along x, y and z. These values have no lab check.", "transverse_mean": {"r²SCAN": {"100 T nm": 2.6, "1000 T nm": 55.0}, "PBEsol": {"100 T nm": 2.7, "1000 T nm": 57.0}, "LAK": {"100 T nm": 2.5, "1000 T nm": 53.0}, "HSE06": {"100 T nm": 2.9, "1000 T nm": 61.0}, "r²SCAN with spin–orbit coupling": {"100 T nm": 2.4, "1000 T nm": 55.0}}, "longitudinal_mean": {"r²SCAN": {"100 T nm": 1.0, "1000 T nm": 18.0}, "PBEsol": {"100 T nm": 1.1, "1000 T nm": 19.0}, "LAK": {"100 T nm": 1.1, "1000 T nm": 18.0}, "HSE06": {"100 T nm": 1.2, "1000 T nm": 21.0}, "r²SCAN with spin–orbit coupling": {"100 T nm": 0.89, "1000 T nm": 17.0}}, "in_r²SCAN_at_100_T_nm": {"field along x": {"current along x": 1.2, "current along y": 2.7, "current along z": 2.4}, "field along y": {"current along x": 2.7, "current along y": 1.3, "current along z": 2.5}, "field along z": {"current along x": 2.5, "current along y": 2.5, "current along z": 0.51}}}, "Fermi_surface": {"r²SCAN": {"rho_lambda_1e-16_ohm_m2": {"along a": 15.4, "along c": 10.4, "mean": 13.3}, "mean_speed_1e5_m_s": 11.6, "ballistic_conductance_1e15_S_m2": {"(0001)": 0.641, "(10-10)": 0.494, "(11-20)": 0.511, "(10-11)": 0.607}}, "PBEsol": {"rho_lambda_1e-16_ohm_m2": {"along a": 14.8, "along c": 10.3, "mean": 12.9}, "mean_speed_1e5_m_s": 11.2, "ballistic_conductance_1e15_S_m2": {"(0001)": 0.649, "(10-10)": 0.512, "(11-20)": 0.529, "(10-11)": 0.62}}, "LAK": {"rho_lambda_1e-16_ohm_m2": {"along a": 15.9, "along c": 11.1, "mean": 13.9}, "mean_speed_1e5_m_s": 11.1, "ballistic_conductance_1e15_S_m2": {"(0001)": 0.604, "(10-10)": 0.478, "(11-20)": 0.495, "(10-11)": 0.576}}, "HSE06": {"rho_lambda_1e-16_ohm_m2": {"along a": 14.0, "along c": 10.3, "mean": 12.5}, "mean_speed_1e5_m_s": 12.7, "ballistic_conductance_1e15_S_m2": {"(0001)": 0.658, "(10-10)": 0.542, "(11-20)": 0.557, "(10-11)": 0.635}}, "r²SCAN with spin–orbit coupling": {"rho_lambda_1e-16_ohm_m2": {"along a": 15.4, "along c": 11.0, "mean": 13.6}, "mean_speed_1e5_m_s": 11.0, "ballistic_conductance_1e15_S_m2": {"(0001)": 0.61, "(10-10)": 0.49, "(11-20)": 0.505, "(10-11)": 0.587}}}, "at_0_K": {"Hall_coefficient_1e-10_m3_C": {"r²SCAN": {"equal_mean_free_paths": {"field along a": -1.24, "field along c": -1.54, "mean": -1.34}, "equal_relaxation_times": {"field along a": -1.37, "field along c": -2.06, "mean": -1.6}}}, "largest_change_of_a_component_with_finer_meshes_and_sheets_in_r²SCAN": {"equal_mean_free_paths": {"1e-10_m3_C": 0.002, "percent_of_the_largest_component": 0.1}, "equal_relaxation_times": {"1e-10_m3_C": 0.006, "percent_of_the_largest_component": 0.3}}}, "copper_calculated_likewise": {"Hall_coefficient_at_295_K_1e-10_m3_C": {"with_the_phonons'_scattering": {"r²SCAN": -0.399, "PBEsol": -0.389, "RPBE": -0.477}, "equal_mean_free_paths": {"r²SCAN": -0.357, "PBEsol": -0.358, "LAK": -0.35, "HSE06": -0.375}, "equal_relaxation_times": {"r²SCAN": -0.452, "PBEsol": -0.453, "LAK": -0.444, "HSE06": -0.472}}, "transverse_magnetoresistance_at_100_T_nm_percent": {"r²SCAN": 0.027, "PBEsol": 0.027, "LAK": 0.027, "HSE06": 0.028}}, "structure_in_r²SCAN": {"conventional_cell": {"lengths_A": [6.4377, 6.4377, 4.7952], "angles_deg": [90.0, 90.0, 120.0]}, "primitive_vectors_A": [[6.4377, 0.0, 0.0], [-3.2189, 5.5752, 0.0], [0.0, 0.0, 4.7952]], "fractional_sites": [["Li", 0.3333, 0.6667, 0.25], ["Li", 0.6667, 0.3333, 0.75], ["Hg", 0.8286, 0.6572, 0.25], ["Hg", 0.3428, 0.1714, 0.25], ["Hg", 0.8286, 0.1714, 0.25], ["Hg", 0.1714, 0.3428, 0.75], ["Hg", 0.6572, 0.8286, 0.75], ["Hg", 0.1714, 0.8286, 0.75]]}, "notes_on_the_results": {"doubts": ["In HSE06 the program warned of a possible lower state, with a gap or unpaired spins, though true metals can get that warning too. None was searched for."]}, "run_times": ["r²SCAN relaxation of the crystal, with a search for lower electronic states, in our DFT code (8 atoms): 42 s on 32 vCPUs (AMD EPYC).", "r²SCAN Fermi sheets at 295 K, with their orbits in a magnetic field, in our DFT code (8 atoms): 299 s on 16 vCPUs (AMD EPYC).", "r²SCAN Fermi sheets at 0 K, with their orbits in a magnetic field, in our DFT code, 2 runs (8 atoms): 27 to 78 s each on 16 vCPUs (AMD EPYC, Intel Xeon).", "PBEsol Fermi sheets at 295 K, with their orbits in a magnetic field, in our DFT code, in which at least one calculation stopped for want of memory: 180 s on 16 vCPUs (Intel Xeon).", "PBEsol Fermi sheets at 295 K, with their orbits in a magnetic field, in our DFT code (8 atoms): 28 s on 16 vCPUs (AMD EPYC).", "LAK Fermi sheets at 295 K, with their orbits in a magnetic field, in our DFT code, in which at least one calculation stopped for want of memory: 74 s on 16 vCPUs (Intel Xeon).", "LAK Fermi sheets at 295 K, with their orbits in a magnetic field, in our DFT code (8 atoms): 31 s on 16 vCPUs (AMD EPYC).", "HSE06 Fermi sheets at 295 K, with their orbits in a magnetic field, in our DFT code, in which at least one calculation stopped for want of memory: 106 s on 16 vCPUs (Intel Xeon).", "HSE06 Fermi sheets at 295 K, with their orbits in a magnetic field, in our DFT code (8 atoms): 80 s on 16 vCPUs (Intel Xeon).", "r²SCAN with spin–orbit coupling Fermi sheets at 295 K, with their orbits in a magnetic field, in our DFT code, in which at least one calculation stopped for want of memory: 174 s on 16 vCPUs (Intel Xeon).", "r²SCAN with spin–orbit coupling Fermi sheets at 295 K, with their orbits in a magnetic field, in our DFT code (8 atoms): 105 s on 16 vCPUs (Intel Xeon).", "PBEsol Fermi sheets at 295 K, for the sum over their triangles, in our DFT code (8 atoms): 44 s on 16 vCPUs (Intel Xeon).", "LAK Fermi sheets at 295 K, for the sum over their triangles, in our DFT code (8 atoms): 27 s on 16 vCPUs (AMD EPYC).", "HSE06 Fermi sheets at 295 K, for the sum over their triangles, in our DFT code (8 atoms): 63 s on 16 vCPUs (AMD EPYC).", "r²SCAN with spin–orbit coupling Fermi sheets at 295 K, for the sum over their triangles, in our DFT code (8 atoms): 112 s on 16 vCPUs (AMD EPYC)."]}